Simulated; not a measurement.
{"formula": "NiIr2Ge4", "space_group": "C2/m", "property": "orbital make-up of the electronic states", "method": {"name": "r²SCAN, with Löwdin's projections of the states", "program": "our DFT code", "known_error": "In our tests on 61 crystals, our DFT code and VASP agreed within 0.05 eV on a centre and 1 point on a share nine times in ten, but another choice of orbitals often changes a share by 10 to 60% of itself, and typically moves a centre by 0.1 eV, or by 0.3 for an early metal's d and 0.7 for a metal's p."}, "notes": ["Our DFT code projects the states on free atoms' orbitals, made orthogonal by Löwdin's method, and our own script averages over energy, so counts and shares are approximate.", "A shell's centre is the mean energy of the middle 80% of its filled states, over all its element's atoms, and its marks are the means around their 10% and 90% points. Its count includes its share of the bonds, so a formally empty shell has one too.", "Energies are from the Fermi level, and states are counted down to −12 eV, or −17 for Ge 4s and Ge 4p. A shell may have gaps between its marks, so its centre is a mean and needn't be a level. Weight in a distant band can pull a mark far out, and the centre too.", "Densities of states are of both spins, and are converged to about 5%, except beside narrow peaks and in dips. Those at the Fermi level are averaged over about 0.1 eV, so beside a steep edge they take in its tail.", "The rest of the states lies in shells that aren't named, such as most elements' outer s, or in no orbital, as between the atoms. Most metals' empty p shells aren't projected on, so their neighbours' counts and shares take in part of that weight.", "These states are calculated without spin–orbit coupling, which would split Ir 5d."], "structure": {"cell": {"a": 11.644, "b": 3.585, "c": 6.159, "beta": 115.61}, "sites": [["Ni", "2a", 0, 0, 0], ["Ir", "4i", 0.2546, 0, 0.3067], ["Ge", "4i", 0.1553, 0, 0.8462], ["Ge", "4i", 0.409, 0, 0.7209]], "relaxed_in": "r²SCAN", "starting_structure": "a calculated one from the Alexandria database"}, "values": {"filled_shells": {"Ni 3d": {"electrons_per_atom": 8.8, "centre_eV": -2.64, "lower_mark_eV": -4.3, "upper_mark_eV": -1.4}, "Ir 5d": {"electrons_per_atom": 8.1, "centre_eV": -3.11, "lower_mark_eV": -6.0, "upper_mark_eV": -1.1}, "Ge 4s": {"electrons_per_atom": 1.5, "centre_eV": -8.8, "lower_mark_eV": -11.3, "upper_mark_eV": -3.4}, "Ge 4p": {"electrons_per_atom": 2.6, "centre_eV": -3.76, "lower_mark_eV": -7.8, "upper_mark_eV": -0.9}}, "states_at_the_fermi_level_per_eV_per_atom": 0.31, "mean_states_per_eV_per_atom_in_ranges_from_the_fermi_level": {"−1.5 to 0 eV": 0.53, "−0.3 to 0 eV": 0.35, "0 to 0.3 eV": 0.31, "0 to 1.5 eV": 0.31}, "shares_at_the_fermi_level_percent": {"Ge 4p": 45, "Ir 5d": 31, "Ni 3d": 13, "Ge 4s": 6, "the rest": 5}, "states_at_the_fermi_level_per_eV_per_atom_of_its_element": {"Ni 3d": 0.29, "Ir 5d": 0.34, "Ge 4s": 0.032, "Ge 4p": 0.25}}, "ground_state": {"method": "r²SCAN", "program": "our DFT code", "energy_above_hull_meV_per_atom": 66, "magnetic_order": "none"}, "notes_on_the_results": {"notes": ["Within 1.5 eV of the Fermi level the density of states, per eV and atom and averaged over about 0.1 eV, is highest (0.95) at the lower end of that range. Within 1.5 eV of the Fermi level it is lowest (0.20) at +0.45 eV."]}, "run_times": {"this_property": ["Our DFT code, r²SCAN single point with density of states (7 atoms, 847 k-points, 4,332-point k-mesh for the density of states): 44 s on 16 vCPUs (AMD EPYC)."]}}